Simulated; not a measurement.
{"formula": "Ba3ZrRuO7", "space_group": "I4mm", "property": "surface energy and work function", "of": {"face": "(0 0 1)", "terminations": ["O, with Ba at 0.16 Å and RuO2 at 1.99 Å beneath it as cut", "O, with Ba at 0.12 Å and ZrO2 at 2.11 Å beneath it as cut"]}, "method": {"name": "r²SCAN on a slab", "program": "dft", "known_error": "In our r²SCAN tests on four faces of Fe and Ni, work functions were 0.25 to 1.0 eV too low, and Fe's mean surface energy matched measurement; other magnets' are untested."}, "notes": ["The slab was started in the crystal's magnetic order, and no other was tried at the face.", "The surface stress is rough: in our test on one face of a metal, it went from 0.8 to 1.9 N/m with the mesh and the thickness.", "The moments are sizes, for each element's outermost atoms, however deep those lie. Each is within a sphere whose radius is about 0.4 of its atom's shortest bond, so a change in that bond at the face changes the value by that alone.", "The cut breaks 11.8 Ba–O (2.66 to 2.70 Å) bonds per nm², for the two new faces together.", "The slab's two sides differ, so its energy and stress are their means, and any pair of numbers is in the order of the terminations.", "The slab is bare and stoichiometric. A learned potential (PET-OMat) chose its cut and starting positions, from which r²SCAN relaxed it, with its middle held. A reconstruction may have been missed, and no other thickness was tried.", "The remaining notes are on the crystal's structure and ground state.", "Without a U, r²SCAN can turn an insulating oxide or halide with moments into a metal.", "r²SCAN can give a metal moments that are too large, or that the real one lacks, and can choose the wrong order."], "caution": "The crystal's structure or ground state is in some doubt; see the notes after the results.", "structure": {"cell": {"a": 4.124, "c": 21.536}, "sites": [["Ba", "2a", 0, 0, 0], ["Ba", "2a", 0, 0, 0.1763], ["Ba", "2a", 0, 0, 0.369], ["Zr", "2a", 0, 0, 0.7773], ["Ru", "2a", 0, 0, 0.5845], ["O", "2a", 0, 0, 0.4925], ["O", "2a", 0, 0, 0.6775], ["O", "2a", 0, 0, 0.8748], ["O", "4b", 0, 0.5, 0.0853], ["O", "4b", 0, 0.5, 0.2765]], "relaxed_in": "r²SCAN", "starting_structure": "a calculated one, made by putting other elements into a structure from the Materials Project or the Crystallography Open Database and relaxing it with the learned potential PET-OMat", "slab": {"atoms": 24, "thickness_A": 10.8, "surface_cell": {"a": 4.13, "b": 8.24, "gamma": 90.0}}}, "values": {"mean_surface_energy_J_per_m2": 0.5, "work_function_eV": [1.65, 1.81], "mean_tensile_surface_stress_averaged_over_directions_N_per_m": 0.7, "outer_atoms_move_out_from_slab_middle_A": [{"O": -0.05}, {"O": -0.02}], "moment_within_spheres_of_topmost_atoms_μB": [{"Ru": 1.11}, {"Ru": 1.11}], "their_moment_within_spheres_in_the_crystal_μB": [{"Ru": 1.11}, {"Ru": 1.11}]}, "ground_state": {"method": "r²SCAN", "program": "dft", "energy_above_hull_meV_per_atom": 22, "magnetic_order": "antiferromagnetic", "kind_of_order_is_decided_in_this_method": false}, "notes_on_the_results": {"notes": ["The remaining notes are on the crystal's structure and ground state.", "The magnetic order is undecided, since the lowest states are too close to rank with confidence.", "In its magnetic order, a distortion shifts atoms by up to 0.01 Å, which is averaged out in the structure that is given.", "The ground state leaves out spin–orbit coupling, which is strong on Ru, and can change or remove the moments, and with them the order and any gap."]}, "run_times": {"this_property": ["The learned potential PET-OMat, first guess at the structure, which DFT may not use (24 atoms): 12 s on 4 vCPUs (AMD EPYC).", "The learned potential PET-OMat, screening and relaxations of candidate slabs, 4 runs: from 79 s (at most 96 atoms, 1 face) to 5.1 min (at most 96 atoms, 8 faces) on 16 vCPUs, summing to 12 min.", "r²SCAN relaxation in a fixed cell, 6 runs (spin-polarised, cell with vacuum): from 63 s (24 atoms, 45 k-points, 5 steps) to 42 min (96 atoms, 20 k-points, 10 steps) on 16 vCPUs (Intel Xeon), summing to 1.9 h.", "r²SCAN single point, 11 runs (spin-polarised): from 2.8 min (24 atoms, 98 k-points, cell with vacuum) to 52 min (96 atoms, 35 k-points, cell with vacuum) on 16 vCPUs (Intel Xeon), summing to 2.3 h.", "Together these used 71 vCPU-hours.", "These runs were for 6 cuts of its faces together."]}}